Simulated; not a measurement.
{"formula": "PuOs2", "space_group": "P6_3/mmc", "property": "Mössbauer parameters", "of": {"nucleus": "189Os"}, "method": {"name": "r²SCAN", "program": "dft", "known_error": "These runs use the DFT code's usual PAW data, as the ground state did."}, "notes": ["The parameters are for atoms at rest. Velocities are for the γ ray of 36.2 keV. The coupling is eQVzz, for the ground level's tabulated quadrupole moment Q of +860 mb (Stone, IAEA, INDC(NDS)-0833, 2021). A site's number counts its element's sites in the structure's order.", "The hyperfine field rests on the calculated magnetic order, leaves out its orbital and dipolar parts, which can be as large, and isn't given as a value. It has hardly been tested at this nucleus, and may be several times off.", "The isomer shift is against a source of ¹⁸⁹Ir, from the density at the nucleus by a straight line that is fitted to the measured shifts of 5 sites. So few sites, none of them in an alloy, make the known error itself unsure, and three of them are complex ions, which we calculated in salts of our own choice. We haven't compared this nucleus's calculated couplings with measured ones.", "Spin–orbit coupling is left out, which can move the gradients at and beside Pu and Os. In our tests it moved some heavy elements' by next to nothing, and Bi's in Bi₂Se₃ by over half.", "The gradients are those of the magnetic state, whose order, uneven filling of the orbitals or slight distortion can give a site a gradient or an asymmetry that the structure's symmetry forbids.", "The remaining notes are on the crystal's structure and ground state.", "A partly filled 5f shell has several states in r²SCAN, and a calculation can end in one that is up to 0.1 eV per atom above the lowest, with another gap and another ranking of the magnetic orders. In our tests, r²SCAN's volumes for metals with moments on plutonium ran from 6% too small to 10% too large.", "The ground state's moments on plutonium are the spins alone, without the orbital moments that spin–orbit coupling brings. The real moments on plutonium, and their order, may be quite different, and in many such metals they vanish.", "DFT can miss strong correlation in the 5f bands of plutonium, so the real states at the Fermi level may be quite different.", "r²SCAN can give a metal moments that are too large, or that the real one lacks, and can choose the wrong order."], "structure": {"cell": {"a": 5.329, "c": 8.773}, "sites": [["Pu", "4f", "1/3", "2/3", 0.0688], ["Os", "2a", 0, 0, 0], ["Os", "6h", 0.8295, 0.659, 0.25]], "relaxed_in": "r²SCAN", "starting_structure": "a calculated one from the Materials Project"}, "values": {"sites": {"Os1": {"isomer_shift_mm_per_s": -1.25, "quadrupole_coupling_mm_per_s": -15.23, "Vzz_1e21_V_per_m2": -21.4, "asymmetry": 0, "Vzz_axis": "along c", "contact_hyperfine_field_T": null}, "Os2": {"isomer_shift_mm_per_s": -1.62, "quadrupole_coupling_mm_per_s": -16.31, "Vzz_1e21_V_per_m2": -22.9, "asymmetry": 0.01, "Vzz_axis": "at right angles to c", "contact_hyperfine_field_T": null}}, "mean_isomer_shift_mm_per_s": -1.52}, "ground_state": {"method": "r²SCAN", "program": "dft", "energy_above_hull_meV_per_atom": 0, "magnetic_order": "ferrimagnetic"}, "notes_on_the_results": {"notes": ["At Os1 the calculation gives a contact hyperfine field of −41.5 T, counted as positive along the crystal's net spin moment.", "At Os2 the calculation gives a contact hyperfine field of −35.5 T, counted as positive along the crystal's net spin moment.", "By Löwdin's projections in the DFT code, Os1's d orbitals hold 6.86 electrons, and dxy + dx²−y² − (dxz + dyz)/2 − dz² is +0.20, with z along the axis of Vzz; Os2's d orbitals hold 6.84 electrons, and dxy + dx²−y² − (dxz + dyz)/2 − dz² is +0.16, with z along the axis of Vzz. These counts move charge from anions to cations, so they compare only between sites with like neighbours, and to about 0.03 electron. A positive imbalance makes Vzz more positive, but uneven p orbitals, which aren't counted, often outweigh it."]}, "run_times": {"this_property": ["r²SCAN single point with electric field gradients (12 atoms, 1,152 k-points, spin-polarised): 4.3 min on 4 vCPUs (Intel Xeon).", "r²SCAN single point with electric field gradients on a coarser k-mesh as a check (12 atoms, 600 k-points, spin-polarised): 1.9 min on 4 vCPUs (Intel Xeon).", "r²SCAN single point (12 atoms, 600 k-points, spin-polarised): 57 s on 16 vCPUs (AMD EPYC).", "Together these used 40 vCPU-minutes."]}}